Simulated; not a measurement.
{"formula": "As2S3O12", "space_group": "P2_1/c", "property": "point defect", "of": {"defect": "As vacancy", "site": ["As", "4e", 0.3718, 0.2517, 0.1288]}, "method": {"name": "r²SCAN+rVV10 supercell at one k-point, searched from several starting structures in PBEsol, corrected for its size, and set against HSE06's band edges", "program": "VASP 6.6.1, with our DFT code for the band edges and the permittivity, and pydefect 0.10.1 for the correction"}, "notes": ["Only the nearest neighbours are listed, so longer bonds may be left out.", "The remaining notes are on the crystal's structure and ground state.", "The gap in r²SCAN+rVV10 is typically 20 to 30% too narrow, by our tests."], "caution": "Some of these results are doubtful; see the notes after them.", "structure": {"cell": {"a": 9.371, "b": 5.201, "c": 19.01, "beta": 89.76}, "sites": [["As", "4e", 0.1251, 0.1803, 0.3686], ["As", "4e", 0.3718, 0.2517, 0.1288], ["S", "4e", 0.1424, 0.5805, 0.6842], ["S", "4e", 0.1969, 0.0501, 0.5139], ["S", "4e", 0.4209, 0.1448, 0.8489], ["O", "4e", -0.0004, 0.5552, 0.6424], ["O", "4e", 0.1081, 0.0531, 0.5761], ["O", "4e", 0.1417, 0.2371, 0.9635], ["O", "4e", 0.156, 0.6676, 0.2125], ["O", "4e", 0.1511, 0.1382, 0.2303], ["O", "4e", 0.2174, 0.6831, 0.9761], ["O", "4e", 0.2624, 0.0709, 0.8454], ["O", "4e", 0.253, 0.5414, 0.6241], ["O", "4e", 0.3449, 0.1633, 0.5359], ["O", "4e", 0.4282, 0.1001, 0.3789], ["O", "4e", 0.4912, 0.095, 0.7833], ["O", "4e", 0.4793, 0.5521, 0.4037]], "relaxed_in": "r²SCAN+rVV10", "starting_structure": "a measured one from the Crystallography Open Database"}, "values": {"stable_charges": null, "transition_levels": null, "formation_energy_with_fermi_level_at_valence_band_top_eV": null, "formation_energy_with_fermi_level_in_mid_gap_eV": null}, "ground_state": {"method": "r²SCAN+rVV10", "program": "our DFT code", "energy_above_hull_meV_per_atom": 0, "magnetic_order": "none"}, "notes_on_the_results": {"notes": ["Charges from +1 to −3 were calculated, in a supercell of 136 atoms whose images lie 10.4 Å apart. There, at one mean-value k-point, away from Γ, VASP relaxed 35 defect structures with PBEsol, and then, with r²SCAN+rVV10, the best at each charge that the defect held. A relaxation stops, often at its first step in the second functional, once it is predicted to gain under 4 meV more in the first or 8 meV in the second, and that gain is counted. One that runs out of steps may have up to 50 meV left. The size correction (after Kumagai and Oba) uses a static permittivity taken as 5.3 to 10.1 by axis. In our DFT code's perturbation theory with r²SCAN a polar vibration is too near zero in frequency to fix the permittivity, and that vibration is taken as real and very soft. Of two sites it is on the one that is lowest at a charge of −3, by 0.07 eV in PBEsol. Its other charges were started only there, and on another site its levels may differ.", "The band edges are HSE06's, by our DFT code, 6.5 eV apart. Aligned by the mean electrostatic potential, HSE06's valence-band top lies 0.76 eV below r²SCAN+rVV10's, and its conduction-band bottom 0.47 eV above r²SCAN+rVV10's, whose gap is 5.26 eV with the supercell's settings. Unless it is said below, a deep level stays put while those edges move, so its depth changes by that edge's shift.", "The defect's levels aren't settled, since at a charge of 0, −2 and −3 a run didn't finish or didn't settle, and at a charge of +1 the whole cell rearranged. Started from the same rearrangement, the perfect supercell gains nothing that matters in PBEsol, so the rearrangement is the defect's own, and reaches too far for this cell.", "The study goes on without counting those runs of the defect, so none of the numbers below is settled. As the Fermi level rises through the gap, the defect's charge goes from +1 to 0, then −1, then −2, then −3. (+1/0) lies 1.44 eV above the valence-band top and 5.05 eV below the conduction-band bottom. (0/−1) lies 1.84 eV above the valence-band top and 4.65 eV below the conduction-band bottom. (−1/−2) lies 2.42 eV above the valence-band top and 4.07 eV below the conduction-band bottom. (−2/−3) lies 2.48 eV above the valence-band top and 4.01 eV below the conduction-band bottom.", "At a charge of −3, its 3 nearest O (at first 1.84 to 1.89 Å away) move by up to 0.3 Å outwards. At a charge of −2, with one unpaired electron and 73% of the atoms' spin on two O, its 3 nearest O (at first 1.84 to 1.89 Å away) move by up to 0.3 Å outwards. At a charge of −1, one O atom nearby moves 1.2 Å, and then has 1 O at 1.47 Å and 1 S at 1.62 Å, while 4 other O atoms move 0.6 to 1.0 Å. At a charge of 0, with one unpaired electron and 73% of the atoms' spin on two O, one O atom nearby moves 1.2 Å, and then has 1 O at 1.46 Å and 1 S at 1.63 Å, while 3 other O atoms move 0.7 to 1.1 Å. At a charge of +1, one O atom nearby moves 2.0 Å, into the empty site, and then has 2 O at 1.43 to 1.46 Å.", "Formation energy, not settled: 0.93 eV with the Fermi level in mid-gap (2.49 eV at the valence-band top and −8.80 eV at the conduction-band bottom), under the conditions of growth that favour the defect most, with a chemical potential, counted from the element at 0 K, of −2.33 eV for As, in equilibrium with O₂ gas at 1000 K and 1 bar and solid SO₃ from the Materials Project. Under the conditions that favour it least, it costs 1.30 eV more. Where the energy is below zero, the defect would form until it had moved the Fermi level.", "At a charge of −2 the defect can capture an electron from the conduction-band bottom, which frees 4.01 eV. Its luminescence isn't settled, since its levels aren't, so these numbers are only for information. The atoms then move, by 5.9 amu^½ Å in mass-weighted distance, and give 1.49 eV to phonons, so the emission peaks at 2.52 eV. Of that relaxation, 0.53 eV is the correction for the cell's size, mostly for the ions' polarisation beyond it. The motion and its forces are only those within the cell. By the forces that set off that motion, the phonons' mean energy is 83 meV, and so the Huang–Rhys factor is 18. That makes the band 0.83 eV wide at half its height in the cold, and 0.86 eV at 300 K. The two states' parabolas cross 1.1 eV up, which is the classical barrier to capture without light. Any error in HSE06's gap passes into these energies.", "At a charge of +1, 0, −1, −2 and −3 at least one starting structure didn't settle, or rearranged the whole cell, and is left out. At a charge of −1 or above, the vacancy's holes can bond the anions around it in many ways. So further starting structures brought those anions together, or moved one towards the empty site. The most promising new structures, if any, were also relaxed in r²SCAN+rVV10, and count where it finds them clearly lower. A still lower one isn't ruled out.", "These further numbers aren't settled. Another state at a charge of +1 isn't counted, since the whole cell rearranged. If it is counted, then by r²SCAN+rVV10's own states, at +1, 0, −1, −2 and −3, (+1/−1) lies 1.88 eV above the valence-band top."], "on_the_method": {"known_error": "This sort of defect wasn't checked systematically, but donors' levels deeper than 0.1 eV were 0.4 eV from measured ones on average, and anion vacancies' 0.6 eV; formation energies were 0.5 eV off for Schottky and Frenkel pairs, nearly all in halides, and a like calculation of neutral oxygen vacancies was 0.8 eV off."}}, "run_times": {"this_property": ["Our DFT code, r²SCAN single point, 2 runs (68 atoms): 13 s (12 k-points) and 29 s (40 k-points) on 16 vCPUs (AMD EPYC).", "Our DFT code, r²SCAN single point with band energies, 3 runs (68 atoms, 12 k-points): from 30 s (bands at 30 k-points) to 61 s (bands at 60 k-points) on 16 vCPUs (AMD EPYC), summing to 2.0 min.", "Our DFT code, HSE06 single point with band energies (68 atoms, 6 k-points, bands at 2 k-points): 5.2 min on 32 vCPUs (Intel Xeon).", "Our DFT code, r²SCAN single point with band energies (68 atoms, 30 k-points, bands at 4 k-points): 41 s on 16 vCPUs (Intel Xeon).", "Our DFT code, r²SCAN DFPT Γ-point phonons, permittivity and Born charges with their ground state (68 atoms, 12 k-points, further k-points of its own for the field's response): 11 min on 16 vCPUs (Intel Xeon).", "pydefect, finite-size charge corrections, 34 runs: 2 to 4 s each on 4 vCPUs, summing to 92 s.", "Its runs, timed or not, include those on the perfect crystal, and any on an element, but not those behind its hull of competing phases."]}}